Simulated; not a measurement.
{"film": "amorphous In–Ga–Zn oxide (In:Ga:Zn = 1:4:1)", "defect": "one added O", "series": "Added O atoms in amorphous In–Ga–Zn oxide (In:Ga:Zn = 1:4:1), from site to site", "method": "Plane-wave PAW DFT in our DFT code, at the one k-point (¼, ¼, ¼) and at the film's own fixed lattice. r²SCAN found the structures, with the middle of a smooth cutoff at 330 eV in the searches and then at 540 eV. HSE06, DD-PBE0 and HISS are single points at those structures, at 510 eV. DD-PBE0 has 1/ε∞ = 0.294 of exact exchange, by the film's calculated ε∞, and HISS is a double range-separated hybrid. An even number of electrons was relaxed without spin, and then tested for a lower magnetic state in r²SCAN, but in the hybrids only at a peroxide's saddles with a narrow gap. \"HSE06, relaxed\" is no single point, but has each structure converged again in HSE06. At each charge DFT relaxed starting structures about the site. Where a first round of those gave a form of the wanted sort, with an even number of electrons, a learned potential proposed more. The lowest form of that sort was taken, which needn't be the lowest in the cell. Where hops were searched, it then settled, step by step, into any lower minimum that it reaches with its charge kept, either over less than 0.2 eV or, if that minimum is no hop away, by a way no higher than its lowest hop. The film wasn't annealed about it. At −2 the added O is an oxide ion like the rest, and is taken to be the one that is left over when all O are matched to the perfect film's sites by the least movement. At 0 two O are bonded, as a peroxide. The first starts lay within about 3.5 Å of the chosen O, and were followed wherever they relaxed to. The charge −1, which has one hole within 4.2 Å of the added O, was searched from their forms. A single hole counts as trapped if two atoms have at least 0.45 of its spin in r²SCAN, by Hirshfeld's moments. r²SCAN tends to spread a hole, and to distort the film too little about it. It may find none where a hybrid would, and the hybrids' single points may bind one too weakly. That, or a missed form, would make the correlation energy U too low. So a hole was also relaxed in HSE06 directly, with the metals pushed back from one O near the defect, and the spin set there. It began from r²SCAN's lowest minimum, or from the form with no hole, and r²SCAN's starts may include its result. In \"HSE06, relaxed\", levels and comparisons between sites take the lower of the two forms, unless that hole went over 4.2 Å away. Where it's over 0.1 eV the lower, those comparisons leave out the other methods' values that involve this charge, as a film's means always do. They leave out those values in every method where HSE06's hole didn't stay at the defect, and r²SCAN's lies over 0.2 eV above one that spread or went elsewhere. A formation energy has the Fermi level at the same method's conduction edge, counts O from ½O₂ at rest, and has Kumagai and Oba's correction for a charge's images. A level (q/q′) is the Fermi level at which those charges' lowest forms tie. Unless they say otherwise, levels are counted from the same method's conduction edge in the perfect cell, with its atoms at rest, so a positive one is in the band. The valence edge is that cell's highest filled level, and a level under it means that the holes would rather be in the band. Two charges' forms may lie at different places, and what is calculated from both then includes the energy of that move. The edges are from a 2×2×2 mesh through Γ. Electrons that spread over more than a quarter of the atoms are the band's, and give no value. Atoms' charges and spins, lengths and harmonic wavenumbers are r²SCAN's, the last with all but the defect's own atoms held. A free energy adds the ideal gases, those atoms' modes and an O₂'s spin states, less the chosen O's three modes for each O of the film that those atoms include or replace, and no other change in the film's vibrations or edges. To see whether the glass itself had relaxed, each of r²SCAN's forms was undone and relaxed, which can miss a gain. A form one hop away wasn't, and may include one. It's the end of a hop that was recorded, and others may end lower. In, Ga and Zn count as bonded to O, F or N within 2.65, 2.35 and 2.5 Å, and to Cl within 0.35 more. Two anions are bonded within 2.1 Å, or 2.3 with Cl. A metal's count of O leaves out an added O₂. Its bond to O is broken or made if it passes that length by 0.15 Å on both sides. Coordinates are in Å from the middle of the defect's anions, or from the O that has most of a lone hole, as are a form's distances to the chosen site and to other forms. The film's change leaves out any atom that is added or taken out, with its bonds.", "film's_making": "The film is modelled by 8 cubic, periodic and stoichiometric cells of 174 atoms, with no surface and no hydrogen of their own. A learned potential cooled each from a melt, at 10 K/ps from 1,900 to 700 K, at no pressure. r²SCAN relaxed the cells to zero pressure, though a cube keeps a shear stress of about 1 GPa, and aged them: it put a vacancy (neutral, and +2) or a proton at each O, or a hydride beside each metal atom, relaxed, undid that and relaxed again, and kept any form that was over 0.04 eV lower with no O–O or metal–metal bond. A wider search can still find lower ones. A sputtered or ALD film isn't made so, and its structure may differ.", "known_errors": "At 30 sites of ten such defects in three compositions, r²SCAN's search was repeated with up to twice the starts and other random shakes. Of their 55 forms, 51 kept their energy within 0.05 eV. The other four differed by 0.3 to 0.5 eV (20 to 35% of r²SCAN's mean gap), two each way, so a search can miss a lower form. In cells four times as large, relaxed again in r²SCAN at the lower cutoff and with no new search, 55 formation energies moved by 0.13 eV, and 39 levels by 0.12 (root mean squares; both about 9% of that gap). Those of charged added O, of two holes and of two trapped electrons moved by up to 0.5. At the same structures, 16 r²SCAN levels differed in VASP by 0.04 eV, and 47 formation energies by 0.08 (root mean squares; 3 and 6% of that gap). From each method's conduction edge, 27 two-electron levels of added O, and of N, F or Cl in an O's place, lay on average 0.60 eV higher in r²SCAN than in the RPA with G₀W₀'s edge, and 0.42 higher in HSE06 (20 and 14% of G₀W₀'s gap). DD-PBE0's and HISS's differed from the RPA's by 2 and 4% of it (root mean squares).", "lab_check": "No energy or level of this defect in an amorphous film was compared with a measurement, so those and their trends with composition are unchecked. We found no sound measured energy of a peroxide of In, Ga or Zn. In crystals, the enthalpies of making Li₂O₂, SrO₂ and BaO₂ from their metals' oxides and O₂ were compared with measured ones, at 298 K and with r²SCAN's harmonic modes. HSE06's were too high by 0.29 eV for each added O (a root mean square; 49% of their size), which misses our bar of 0.2 eV, DD-PBE0's by 49%, HISS's by 41% and r²SCAN's by 27%. HSE06's changes between metals were off by 17% of the measured changes, within our bar of 50%. HSE06's gap of amorphous InGaZnO₄ is 21% under measured ones, and DD-PBE0's and HISS's are 8 to 9% over.", "cell": {"atoms": "In12 Ga48 Zn12 O102", "side_Å": 12.95, "film's_density_g/cm³": 5.53}, "site": "cell 3, site 129, an O that was chosen at random, apart from its cell's others, though its defect then led to a lower form of the cell", "cell's_gap_eV": {"r²SCAN": 1.94, "HSE06": 3.09, "DD-PBE0": 4.23, "HISS": 4.02, "HSE06, relaxed": 3.12}, "calculated_static_permittivity_in_the_correction": 11.9, "charges": [{"charge": "0", "starting_structures": "51", "it_is": "a peroxide ion", "bonds": ["O–O at 1.460 Å"], "its_anions": [{"atom": "O", "its_metals_(and_how_many_O_each_has)": "Ga at 1.94 Å (5 O), In at 2.22 Å (6 O)", "Bader_charge_e": -0.71}, {"atom": "O", "its_metals_(and_how_many_O_each_has)": "Ga at 1.93 Å (5 O), Ga at 2.27 Å (6 O)", "Bader_charge_e": -0.71}], "from_the_chosen_site_Å": 2.79, "film's_change": {"furthest_move": "O by 1.17 Å", "move_over_0.5_Å": "2 O and 1 Ga", "bonds_broken": "1 In–O and 1 Ga–O", "bonds_made": "2 Ga–O"}, "atoms_within_3.5_Å_xyz": "O 0.21 -0.39 -0.58; O -0.21 0.39 0.58; Ga -1.33 -0.79 1.63; Ga -1.09 -1.47 -1.54; Ga -1.98 1.54 -0.25; In 1.68 -2.01 -0.23; O 2.37 -0.54 1.09; Ga 1.72 1.02 1.82; O 0.42 -2.27 1.64; O -2.42 -0.08 -1.52; O -2.74 0.44 1.15; O -0.95 2.35 -1.65; O -2.02 -2.19 0.68; O 0.08 -1.03 -3.02; O 2.03 2.38 0.65; O 0.02 -3.11 -0.92; Ga 1.60 0.07 -2.88; O 2.05 1.66 -2.02; O 0.41 1.42 3.00; In 0.83 3.12 -1.08; O -1.48 2.87 1.17", "its_own_atoms'_wavenumbers_cm⁻¹": [920, 523, 464, 354, 326, 271], "formation_energy_eV": {"r²SCAN": 1.0, "HSE06": 1.27, "DD-PBE0": 1.29, "HISS": 1.36, "HSE06, relaxed": 1.24}, "to_add_for_a_free_energy_eV": {"against": "0.2 bar of O₂"}}, {"charge": "−1", "starting_structures": "17, of which 8 trapped their charge on other atoms", "its_anions": [{"atom": "O", "its_metals_(and_how_many_O_each_has)": "Ga at 1.87 Å (4 O), In at 2.21 Å (5 O)", "Bader_charge_e": -0.91, "spin": 0.65}], "atoms_with_at_least_0.1_of_the_hole's_spin": [{"atom": "O", "its_metals_(and_how_many_O_each_has)": "Ga at 1.87 Å (4 O), In at 2.21 Å (5 O)", "Bader_charge_e": -0.91, "spin": 0.65, "is_the_defect's_own_atom": true}, {"atom": "O", "its_metals_(and_how_many_O_each_has)": "Ga at 1.87 Å (4 O), Ga at 1.98 Å (5 O), Zn at 2.03 Å (4 O)", "Bader_charge_e": -1.19, "spin": 0.23, "from_the_first_Å": 2.46, "is_the_defect's_own_atom": false}], "from_the_chosen_site_Å": 5.66, "film's_change": {"furthest_move": "Ga by 1.53 Å", "move_over_0.5_Å": "1 Ga", "bonds_broken": "3 Ga–O"}, "atoms_within_3.5_Å_xyz": "O 0.00 0.00 0.00; Ga 0.03 1.18 -1.45; In 0.33 0.81 2.02; O -2.37 0.16 -0.64; Ga -2.50 -1.21 0.63; O 1.64 2.16 0.95; O 1.86 1.36 -1.72; O -0.84 0.21 -2.75; O -1.25 -2.54 0.67; Zn -2.17 2.00 0.21; O -0.57 2.82 -0.84; O 0.91 -1.00 2.69; Ga 2.81 1.16 -0.15; O -1.42 1.96 1.89; O 3.10 -0.62 0.26; O -2.27 -0.50 2.33; Ga 2.54 -1.95 -0.87; Zn 0.01 -2.63 2.23", "formation_energy_eV": {"r²SCAN": -0.22, "HSE06": -0.12, "DD-PBE0": -0.64, "HISS": -0.75, "HSE06, relaxed": -0.16}, "of_which_the_images'_correction_in_r²SCAN_eV": 0.11, "the_hole_as_it_relaxed_in_HSE06_directly,_with_that_method's_lengths_and_spins": {"its_anions": [{"atom": "O", "its_metals_(and_how_many_O_each_has)": "Ga at 1.90 Å (4 O), In at 2.25 Å (5 O)", "spin": 0.83}], "atoms_with_at_least_0.1_of_the_hole's_spin": [{"atom": "O", "its_metals_(and_how_many_O_each_has)": "Ga at 1.90 Å (4 O), In at 2.25 Å (5 O)", "spin": 0.83, "is_the_defect's_own_atom": true}], "from_the_chosen_site_Å": 5.5, "from_the_other_charges'_forms_Å": {"0": 7.6, "−2": 0.3}, "film's_change": {"furthest_move": "Ga by 1.50 Å", "move_over_0.5_Å": "1 Ga", "bonds_broken": "3 Ga–O"}, "formation_energy_eV": {"HSE06, relaxed": -0.16}}}, {"charge": "−2", "starting_structures": "49", "it_is": "an oxide ion", "its_anions": [{"atom": "O", "its_metals_(and_how_many_O_each_has)": "Ga at 1.86 Å (4 O), Ga at 1.92 Å (4 O), In at 2.23 Å (5 O)", "Bader_charge_e": -1.32}], "from_the_chosen_site_Å": 5.4, "film's_change": {"furthest_move": "Ga by 1.62 Å", "move_over_0.5_Å": "2 Ga", "bonds_broken": "4 Ga–O"}, "atoms_within_3.5_Å_xyz": "O 0.00 0.00 0.00; Ga -0.38 1.28 -1.30; Ga 1.34 -1.27 -0.54; In -0.04 0.96 2.02; O 1.42 1.67 -1.63; O 2.68 -0.36 0.37; Ga 2.38 1.42 -0.06; O 1.26 2.42 1.08; O 0.41 -0.84 2.80; O -1.35 0.40 -2.60; O -1.77 -2.35 0.77; O 1.22 -1.30 -2.48; O -3.00 0.33 -0.56; O 0.83 -3.00 -0.25; O -1.00 2.90 -0.68; Ga -3.05 -1.04 0.68; O -1.84 2.05 1.93; Zn -2.67 2.11 0.27; Zn -0.52 -2.45 2.32", "its_own_atoms'_wavenumbers_cm⁻¹": [597, 471, 325], "formation_energy_eV": {"r²SCAN": -1.82, "HSE06": -2.1, "DD-PBE0": -3.1, "HISS": -3.11, "HSE06, relaxed": -2.15}, "of_which_the_images'_correction_in_r²SCAN_eV": 0.43, "to_add_for_a_free_energy_eV": {"against": "0.2 bar of O₂"}}], "between_the_charges'_forms_in_r²SCAN_Å": {"0 and −1": 7.7, "0 and −2": 7.5, "−1 and −2": 0.5}, "levels_from_the_conduction_edge_eV": {"(0/−2)": {"r²SCAN": -1.41, "HSE06": -1.68, "DD-PBE0": -2.19, "HISS": -2.23, "HSE06, relaxed": -1.69}, "(0/−1)": {"r²SCAN": -1.22, "HSE06": -1.38, "DD-PBE0": -1.93, "HISS": -2.1, "HSE06, relaxed": -1.41}, "(−1/−2)": {"r²SCAN": -1.61, "HSE06": -1.98, "DD-PBE0": -2.45, "HISS": -2.36, "HSE06, relaxed": -1.98}}, "those_levels_over_the_valence_edge_eV": {"(0/−2)": {"r²SCAN": 0.53, "HSE06": 1.41, "DD-PBE0": 2.04, "HISS": 1.79, "HSE06, relaxed": 1.43}, "(0/−1)": {"r²SCAN": 0.72, "HSE06": 1.71, "DD-PBE0": 2.3, "HISS": 1.92, "HSE06, relaxed": 1.71}, "(−1/−2)": {"r²SCAN": 0.34, "HSE06": 1.11, "DD-PBE0": 1.78, "HISS": 1.66, "HSE06, relaxed": 1.14}}, "correlation_energy_U,_the_second_electron's_level_less_the_first's_eV": {"r²SCAN": -0.39, "HSE06": -0.6, "DD-PBE0": -0.52, "HISS": -0.25, "HSE06, relaxed": -0.58}, "stablest_of_these_charges_at_the_conduction_edge,_before_any_hop": {"r²SCAN": "−2", "HSE06": "−2", "DD-PBE0": "−2", "HISS": "−2", "HSE06, relaxed": "−2"}, "those_methods_agree_on_it": true, "repeats": [{"method": "Exact exchange with RPA correlation in our DFT code, on r²SCAN's orbitals, with a screening cutoff of 200 eV and at the same k-point and structures. The program warns of so coarse a mesh, but in one InGaZnO₄ cell a 2×2×2 one moved a level and two barriers of vacancies or H by under 0.01 eV (about 1% of a barrier). The gap and the edge are G₀W₀'s, on r²SCAN, with a 2×2×2 mesh and a screening cutoff of 100 eV, and the images' correction is r²SCAN's.", "cell's_gap_eV": 3.72, "level_(0/−2)_from_the_conduction_edge_eV": -2.14}], "notes": ["Adding this defect and undoing it lowered the cell by 0.24 eV in r²SCAN, so the search began again from the lower cell, in which the chosen O may have moved, and all values are counted from that.", "At charge −2, a lower form was kept from the search before that. Its film's change may include the difference between the two cells.", "At charge −1, r²SCAN's search also reached a form that is 0.32 eV lower, but isn't counted, as it traps its charge on other atoms."], "note_on_the_runs": "A run of rough relaxations has up to four, with the time of all and the steps of the longest.", "run_times": ["rough r²SCAN relaxations of a search, in our DFT code, 79 runs (174 to 175 atoms): 87 to 2,618 s each on 4 vCPUs (AMD EPYC, Intel Xeon).", "relaxations with a learned potential, and not DFT, 4 runs (175 atoms): 7 s each on one shared H100.", "r²SCAN relaxation and single point, in our DFT code, 7 runs (174 to 175 atoms): 169 to 516 s each on 8 vCPUs (AMD EPYC, Intel Xeon).", "single points in HSE06, DD-PBE0, HISS, with the search for lower states, in our DFT code, 5 runs (174 to 175 atoms): 43 to 124 s each on one H100.", "HSE06 relaxation and single point, in our DFT code, 7 runs (174 to 175 atoms): 23 to 63 s each on one H100.", "r²SCAN force constants by finite differences, in our DFT code, 3 runs (174 to 175 atoms): 176 to 787 s each on 8 vCPUs (AMD EPYC, Intel Xeon).", "the molecule O₂ in each method, in our DFT code (2 atoms): 68 s on one H200.", "single point with r²SCAN, then GW, in our DFT code (174 atoms): 41 s on one H100.", "single point with r²SCAN, then the RPA, in our DFT code, 2 runs (175 atoms): 95 s each on one H100.", "single points in r²SCAN, HSE06, DD-PBE0, HISS, with the search for lower states, in our DFT code (174 atoms): 130 s on one H100.", "single points in HSE06, with the search for lower states, in our DFT code (174 atoms): 47 s on one H100."]}